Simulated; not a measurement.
{"property": "migration barrier of a dopant or an impurity", "host": "SiC", "host_structure": "4H", "guest": "Mn", "defect": "interstitial Mn", "charge": 1, "unpaired_electrons": 0, "choice_of_charge": "A rough first look in r²SCAN tried the charges +3, +2, +1 and 0. This one was taken as the lowest of those over part of the gap. It needn't be the stable one at a given Fermi level.", "definition": "The highest point of the lowest path that was found on which the guest can travel without end in at least one direction, counted from the defect's lowest form (a form is a relaxed local minimum), at a fixed charge and spin. As for diffusion in equilibrium, the path needn't pass through that form, though a guest that starts there has to get out of it first. The guest may take a host atom's site while that atom stays beside it (within 3.3 Å for the lowest form, unless the path has a lower one, and about 4.7 Å on the way, or 0.3 Å more in the larger cell). It leaves out the energy to form the defect, and any trapping at others.", "method": "Plane-wave PAW DFT in our DFT code, on the host's r²SCAN lattice, with the supercell fixed and all atoms free. Forms were relaxed from many starts and joined by climbing-image elastic bands, in r²SCAN at 420 eV, in 96 sites with one mean-value k-point. The search then went on from its low forms and hops in 400 sites with one mean-value k-point. In all it took 325 relaxations and 285 bands in r²SCAN. r²SCAN's barrier is from single points on the deciding structures, at 520 eV with 2×2×2 k-points. HSE06's adds to each of those the change from r²SCAN to HSE06 in the 96-site cell, where both relaxed the forms and the bands. HSE06 had no search of its own. The barrier has no spin polarisation. Single points at 420 eV, with the searches' k-points, then tested the lowest form and the highest saddle against r²SCAN's triplet and, if that lay under 2.5 eV above, against a start with opposite spins. Warnings about magnetism can come from those. A charged cell has a uniform background, and no correction, which would nearly cancel in a barrier. There is no zero-point, thermal, spin–orbit or added dispersion term.", "known_errors": "Against measured barriers of interstitials, r²SCAN missed 13 in covalent semiconductors, mostly silicon, by 0.11 eV on average (at worst 0.75 too low); 5 of H, Li and He in TiO₂, SnO₂ and In₂O₃ by 0.42 eV on average (at worst 1.15 too low); and 10 loosely measured ones, most in nitrides, by 0.43 eV on average (at worst 1.15 too low). HSE06 did about as well. None was of a halogen or in HfO₂, ZrO₂ or Al₂O₃, and a measured barrier can include trapping or be along a harder direction. The search can miss a lower form or path. A second one, with other random starts and twice the effort, moved 3 of 97 barriers by over 0.1 eV. VASP, on the same structures, came within 0.02 eV of 18 r²SCAN barriers of closed-shell defects in hosts with a gap, on average, and 0.11 at worst.", "doubts": ["Some of these results are doubtful; see the notes after them."], "migration_barrier_eV": {"r2SCAN": 3.29, "HSE06": 3.54}, "r2SCAN_barrier_is_for_travel": "within the (0 0 1) plane", "directions": {"about": "These are r²SCAN's as relaxed, and those by extent count from form A. Directions and planes are in the conventional cell, and stand for their equivalents, which together may span more dimensions than one path does. All but the lowest had a lighter search, and so are upper bounds.", "r2SCAN_barriers_by_extent_of_travel_eV": {"within the (0 0 1) plane": 3.29, "in all three dimensions": 4.28}}, "path": {"about": "Structures and energies here are r²SCAN's as relaxed, before the final single points, and energies count from form A. A letter stands for all of a form's copies by symmetry, and a hop may be taken either way. Up to five of the lowest forms are listed, with those on the path. Other atoms than those named may lie well off their sites.", "forms": {"A": {"r2SCAN_energy_eV": 0.0, "is": "Mn between the sites. Nearest to the guest are 3 Si at 2.10 Å, 6 C at 2.16 to 2.21 Å and at least 3 Si at 2.57 Å."}, "B": {"r2SCAN_energy_eV": 0.11, "is": "Mn between the sites. Nearest to the guest are 4 Si at 2.07 to 2.08 Å and 6 C at 2.18 to 2.19 Å."}, "C": {"r2SCAN_energy_eV": 1.04, "is": "Mn between the sites. Nearest to the guest are 1 C at 1.66 Å."}, "D": {"r2SCAN_energy_eV": 1.16, "is": "Mn between the sites. Nearest to the guest are 1 C at 1.66 Å."}, "E": {"r2SCAN_energy_eV": 1.83, "is": "Mn between the sites. Nearest to the guest are 1 C at 1.65 Å."}}, "hops": [{"hop": 1, "between": ["A", "A"], "largest_moves": "Mn by 3.1 Å", "r2SCAN_energies_along_it_eV": [0.0, 1.46, 3.25, 3.29, 3.25, 2.78, 1.09, 0.0], "is_the_highest": true, "its_moments_or_occupations_change_on_the_way": true}], "a_sequence_of_hops_that_repeats": [1], "at_the_highest_saddle": "Nearest to the guest are 1 C at 1.72 Å, 2 Si at 1.99 to 2.14 Å and 1 C at 2.06 Å."}, "other_spins_with_energies_over_this_lowest_form": [{"unpaired_electrons": 2, "lowest_form_eV": {"r2SCAN_in_the_smaller_cell": 0.72}, "top_of_its_path_eV": {"r2SCAN_in_the_smaller_cell": 3.01}}, {"unpaired_electrons": 4, "lowest_form_eV": {"r2SCAN": 0.48, "HSE06": 0.45}, "top_of_its_path_eV": {"r2SCAN": 2.41, "HSE06": 2.28}}], "r2SCAN_as_relaxed_by_sites_in_the_supercell_eV": {"96": 3.34, "400": 3.29, "96, for the larger cell's form and saddle": 3.33}, "structures": {"about": "The cells are the host's r²SCAN ones. The atoms are those within 4.5 Å of the guest, in Å from it, as r²SCAN relaxed them. The saddle needn't lie beside the lowest form.", "space_group": "P6_3mc (186)", "conventional_cell_ang": [[3.078, 0.0, 0.0], [-1.539, 2.665, 0.0], [0.0, 0.0, 10.077]], "supercell_ang": [[15.388, 0.0, 0.0], [-7.694, 13.326, 0.0], [0.0, 0.0, 20.153]], "lowest_form": ["Mn 0.00 0.00 0.00", "Si 0.00 -1.95 -0.77", "Si -1.69 0.98 -0.77", "Si 1.69 0.98 -0.77", "C 1.56 0.90 1.19", "C -1.56 0.90 1.19", "C 0.00 -1.80 1.19", "C -1.53 -0.89 -1.33", "C 0.00 1.77 -1.33", "C 1.53 -0.89 -1.33", "Si 1.57 -0.91 1.83", "Si 0.00 1.81 1.83", "Si -1.57 -0.91 1.83", "Si -3.09 -1.78 -0.71", "Si 3.09 -1.78 -0.71", "Si 0.00 3.56 -0.71", "Si -1.53 -0.89 -3.24", "Si 0.00 1.77 -3.24", "Si 1.53 -0.89 -3.24", "C -3.09 -1.78 1.18", "C 3.09 -1.78 1.18", "C 0.00 3.57 1.18", "C 0.00 0.00 -3.86", "C 3.15 1.82 -1.39", "C 0.00 -3.64 -1.39", "C -3.15 1.82 -1.39", "Si 3.09 1.78 1.80", "Si -3.09 1.78 1.80", "Si 0.00 -3.57 1.80", "C 0.00 1.78 3.70", "C 1.54 -0.89 3.70", "C -1.54 -0.89 3.70", "Si 0.00 0.00 4.33"], "highest_saddle": ["Mn 0.00 0.00 0.00", "C -0.02 -1.49 0.86", "Si -0.02 0.90 1.78", "C -0.02 0.49 -2.00", "Si -0.02 -1.42 -1.60", "C 1.50 1.40 0.74", "C -1.53 1.39 0.74", "Si 1.52 1.34 -1.26", "Si -1.55 1.34 -1.26", "Si 1.58 -2.25 1.37", "Si -1.61 -2.25 1.37", "C 1.57 -2.25 -1.92", "C -1.61 -2.26 -1.92", "Si 3.06 0.46 1.34", "C 3.06 -1.31 0.70", "Si -3.09 0.46 1.34", "C -3.09 -1.31 0.70", "C -0.02 0.53 3.48", "Si 3.05 -1.32 -1.20", "Si -3.09 -1.32 -1.20", "C 3.07 0.46 -1.82", "C -3.10 0.46 -1.82", "Si 1.52 3.19 1.33", "Si -1.55 3.19 1.33", "Si -0.01 0.47 -3.82", "C 1.52 3.13 -1.83", "C -1.55 3.13 -1.82", "C -0.02 4.05 0.70", "Si -0.02 4.02 -1.20", "C 1.53 -2.18 3.25", "C -1.56 -2.18 3.25", "Si 1.56 -0.42 3.92", "Si -1.59 -0.42 3.92", "C 1.53 -3.99 0.69", "C -1.57 -3.99 0.69", "Si 1.53 -4.00 -1.21", "Si -1.57 -4.00 -1.21", "C 3.06 0.48 3.23", "C -3.09 0.48 3.23"]}, "notes_on_the_results": {"doubts": ["The lowest form's or the saddle's largest moves, in the smaller cell and then in HSE06, add up to over 0.8 Å, so HSE06's value is less sure.", "At the highest saddle the closed shell isn't the lowest electronic state. With opposite spins free to part, and no net moment, a single point is lower in r²SCAN by 0.17 eV; in HSE06, on r²SCAN's structure in the smaller cell, by 0.36 eV; in HSE06, at its own highest saddle in the smaller cell, by 0.15 eV. In r²SCAN a state with two unpaired electrons is 0.17 eV lower than the closed shell. The barrier as calculated is the closed shell's, and so may be too high.", "If the spin changes on the way, to 2 unpaired electrons, the barrier in r²SCAN in the smaller cell could be as low as 3.01 eV. The crossing between the spins wasn't calculated.", "If the spin changes on the way, to 4 unpaired electrons, the barrier in r²SCAN could be as low as 2.41 eV. The crossing between the spins wasn't calculated.", "If the spin changes on the way, to 4 unpaired electrons, the barrier in HSE06 could be as low as 2.28 eV. The crossing between the spins wasn't calculated."]}, "warnings_in_any_run_including_those_set_aside": {"cutoff_below_recommended": "The cutoff of 420 eV is below the recommended 500 eV.", "changed_orbitals": "An atom's p, d or f electrons moved to other orbitals or atoms between two SCF runs.", "neb_electronic_states": "The barrier may be based on energies from two different electronic states.", "neb_end_point": "The first end point has a residual force of 0.0759 eV/Å, so the barrier from this end point is underestimated.", "barrier_in_doubt": "The barrier may be inaccurate.", "band_order_not_read": "Two electronic states cross at the path's highest point.", "changed_spin": "The magnetic moment of an atom or the cell changed by 0.4 Bohr magnetons between two SCF runs.", "lost_moment": "An atom or the cell lost its initial magnetic moment."}, "run_times": ["a first look at one charge, with several r²SCAN relaxations side by side, in our DFT code (97 atoms): 486 s on 16 vCPUs (AMD EPYC).", "a stretch of the search, which is many r²SCAN relaxations and elastic bands, in our DFT code, 9 runs (97 to 401 atoms): 2,798 to 6,903 s each on 16 vCPUs (AMD EPYC).", "r²SCAN single point, in our DFT code, 12 runs (97 atoms): 9 to 28 s each on 16 vCPUs (AMD EPYC).", "a stretch of the search, which is many r²SCAN relaxations and elastic bands, in our DFT code, 4 runs (97 to 401 atoms): 4,561 to 6,727 s each on 32 vCPUs (AMD EPYC).", "r²SCAN single point, at the higher cutoff and on the finer mesh, in our DFT code, 8 runs (401 atoms): 309 to 959 s each on 16 vCPUs (AMD EPYC).", "relaxations in r²SCAN and then in HSE06, in our DFT code, 3 runs (97 atoms): 58 to 258 s each on 16 vCPUs (AMD EPYC).", "elastic bands in r²SCAN and then in HSE06, with their ends' relaxations, in our DFT code, 5 runs (97 atoms): 685 to 1,419 s each on 16 vCPUs (AMD EPYC).", "HSE06 single point, in our DFT code, 2 runs (97 atoms): 37 to 65 s each on 16 vCPUs (AMD EPYC).", "r²SCAN single points that test a closed shell against spin-polarised states, in our DFT code (401 atoms): 999 s on 16 vCPUs (AMD EPYC).", "r²SCAN and HSE06 single points that test a closed shell against spin-polarised states, in our DFT code, 2 runs (97 atoms): 247 to 298 s each on 16 vCPUs (AMD EPYC)."]}